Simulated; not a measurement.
{"formula": "IrZn6", "space_group": "Fm-3m", "property": "plasma frequency and Fermi velocity", "method": {"name": "r²SCAN", "program": "The DFT code and BoltzTraP2 26.3.1", "known_error": "In our tests on 28 metals, its plasma frequencies missed the measured ones by 13% in the median and were mostly too high, most of all in the magnets Fe and FeSn, at 1.7 and 2.6 times the measured."}, "notes": ["BoltzTraP2 interpolated the bands from 73 irreducible k-points. The sums over the Fermi surface are at 300 K, without spin–orbit coupling. The plasma frequency is Drude's, unscreened. All electrons are taken to have one mean free path λ, which isn't calculated. Correlations that make electrons heavier are left out."], "caution": "The crystal's structure or ground state is in some doubt; see the notes after the results.", "structure": {"cell": {"a": 7.479}, "sites": [["Ir", "4a", 0, 0, 0], ["Zn", "24d", 0, 0.25, 0.25]], "relaxed_in": "r²SCAN", "starting_structure": "a calculated one from the Open Quantum Materials Database"}, "values": {"plasma_frequency_eV": 4.41, "rms_fermi_velocity_1e5_m_per_s": 6.17, "resistivity_times_mean_free_path_1e-16_ohm_m2": 16.6}, "ground_state": {"method": "r²SCAN", "program": "dft", "energy_above_hull_meV_per_atom": 49, "magnetic_order": "none"}, "notes_on_the_results": {"notes": ["On their own k-mesh, these sums have 0.29 states per eV and atom at the Fermi level.", "The remaining notes are on the crystal's structure and ground state.", "Another structure of this formula, one from Alexandria in space group Cmmm, lies 24 meV per atom below the crystal."]}, "run_times": {"this_property": ["r²SCAN single point with band energies, 2 runs (7 atoms, 432 k-points): 7 s (bands at 35 k-points) and 12 s (bands at 73 k-points) on 4 vCPUs (Intel Xeon).", "r²SCAN single point with band energies (7 atoms, 432 k-points, bands at 320 k-points): 10 s on 16 vCPUs (Intel Xeon).", "BoltzTraP2, band interpolation and Boltzmann transport, 2 runs (7 atoms, 4 bands): 8 s (35 irreducible k-points) and 9 s (73 irreducible k-points) on 4 vCPUs (Intel Xeon).", "Together these used 5.1 vCPU-minutes."]}}